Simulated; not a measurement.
{"formula": "Rb2YbCuCl6", "space_group": "Fm-3m", "property": "band gap", "method": {"name": "HSE06, without phonons or spin–orbit coupling", "program": "dft", "known_error": "We have no test on such magnets, and in our tests on 44 magnetic insulators of 3d metals HSE06 missed the measured gap by 0.7 eV on average."}, "notes": ["HSE06 with spin–orbit coupling isn't set up here for magnets.", "Spin–orbit coupling, which is left out, splits a partly filled f shell, and may change this gap markedly.", "The remaining notes are on the crystal's structure and ground state.", "r²SCAN binds trivalent Yb too weakly, by about 0.6 eV for each Yb atom beyond its usual error, and divalent YbCl₂ by 0.4, in our tests against measurement. It also puts Yb's filled 4f levels too high, which narrows the gap of a compound of divalent Yb or closes it.", "r²SCAN+rVV10 can give a metal moments that are too large, or that the real one lacks, and can choose the wrong order."], "caution": "The crystal's structure or ground state is in some doubt; see the notes after the results.", "values": {"band_gap_eV": 1.28, "gap_type": "direct", "valence_top_at": "L", "conduction_bottom_at": "L", "least_direct_gap_eV": 1.28, "band_gap_with_spin_orbit_eV": null, "sizes_of_the_largest_moments_within_atomic_spheres_μB": {"Yb": 0.97}}, "structure": {"cell": {"a": 10.147}, "sites": [["Rb", "8c", 0.25, 0.25, 0.25], ["Yb", "4a", 0, 0, 0], ["Cu", "4b", 0.5, 0.5, 0.5], ["Cl", "24e", 0.2568, 0, 0]], "relaxed_in": "r²SCAN+rVV10", "starting_structure": "a guess, made by putting other elements into another crystal's structure, and relaxing or resizing it with learned potentials"}, "ground_state": {"method": "r²SCAN+rVV10", "program": "dft", "energy_above_hull_meV_per_atom": 0, "band_gap_eV": 0.0, "band_gap_with_spin_orbit_eV": 0.0, "magnetic_order": "ferromagnetic", "kind_of_order_is_decided_in_this_method": false}, "notes_on_the_results": {"notes": ["Both edges belong to the minority spin.", "The structure was relaxed as a metal's, since r²SCAN+rVV10 leaves it no gap.", "The remaining notes are on the crystal's structure and ground state.", "The magnetic order is undecided, since the lowest states are too close to rank with confidence.", "A distortion to a lower symmetry strains the crystal by up to 0.4% and shifts atoms by up to 0.01 Å, which is averaged out in the structure that is given.", "With an open 4f shell on Yb, the crystal may really have a gap: in our tests r²SCAN left none in NaYbS₂, to which HSE06 gave 2.2 eV."]}, "run_times": {"this_property": ["HSE06 single point with band energies, 2 runs (10 atoms, 4×4×4 k-mesh, spin-polarised): 5.0 min (bands at 6 k-points) and 5.7 min (bands at 3 k-points) on 16 vCPUs (Intel Xeon)."]}}